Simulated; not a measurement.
{"formula": "BaGe2", "space_group": "I4_1/amd", "property": "the band gap in LAK, TASK, mTASK or HLE17, semilocal stand-ins for a hybrid", "method": {"name": "a meta-GGA made for gaps, starting from the crystal as relaxed in r²SCAN", "program": "VASP 6.6.1", "settings": {"functional": "LAK"}, "run_in": "LAK", "in_general": "Each meta-GGA is self-consistent on the ground state's structure and magnetic order, without spin–orbit coupling. In our tests against measured gaps, mean errors for s–p semiconductors and wide-gap insulators were: TASK +0.1 and −0.5 eV, mTASK +0.4 and +0.5, LAK −0.2 and −2.4, HLE17 −0.3 and −1.7, and r²SCAN −0.6 and −2.5. All were low for oxides with empty d shells, and TASK averaged −0.7 in oxides and fluorides. VASP gives the levels, and our own scripts find the band edges. Any check in GPAW calls Libxc through a wrapper of our own for LAK and HLE17, and makes some of its PAW files afresh."}, "values": {"band_gap_in_LAK_in_eV": 0, "excess_of_the_least_direct_gap_over_the_band_gap_in_LAK_in_eV": null}, "structure": {"origin_choice": 2, "cell": {"a": 4.793, "c": 14.722}, "sites": [["Ba", "4a", 0, 0.75, 0.125], ["Ge", "8e", 0, 0.25, 0.292]], "relaxed_in": "r²SCAN", "starting_structure": "a measured one from the Crystallography Open Database"}, "notes_on_the_results": {"notes": ["Band gap in LAK, by VASP, on the structure that r²SCAN gave: none, as the valence and conduction bands overlap, by at least 0.62 eV.", "Band gap in r²SCAN itself, by our DFT code in the ground state: none, as the valence and conduction bands overlap, by at least 0.63 eV."]}, "run_times": {"this_calculation": ["VASP, LAK ground state and band-edge search (6 atoms, 147 k-points): 3.1 min on 16 vCPUs (Intel Xeon)."]}}